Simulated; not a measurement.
{"title": "H₂O breaking the Si–Si dimer bond of (*Si)₂(*SiH)SiCl, on Si(100)-(2×1), with one H on each dimer atom", "sort": "cleavage of a dimer bond", "process": "chemical etching, by neutral molecules or atoms in a vacuum, with no ions, light or solvent", "equation": "(*Si)₂(*SiH)SiCl + H₂O(g) → (*Si)₂SiCl(OH) + *SiH₂", "notation": "A star marks an atom that is bound to the rest of the solid, a dot a dangling bond, and (g) one molecule or atom in the gas.", "surface": "Si(100)-(2×1), with one H on each dimer atom. On the reacting Si atom, Cl took the place of H.", "molecules": ["H₂O, water"], "series": [{"series": "A molecule breaks one of a surface atom's bonds (the proton's relay: none; the surface: Si(100)-(2×1), with one H on each dimer atom; the site: 1; the bond: to *SiH (a dimer bond); the atom's end groups: Cl; the atom's bonds to the solid: 3)", "what_changes": "the etchant", "here": "H₂O"}, {"series": "A molecule breaks one of a surface atom's bonds (the etchant: H₂O; the proton's relay: none; the surface: Si(100)-(2×1), with one H on each dimer atom; the site: 1; the bond: to *SiH (a dimer bond); the atom's bonds to the solid: 3)", "what_changes": "the atom's end groups", "here": "Cl"}, {"series": "A molecule breaks one of a surface atom's bonds (the etchant: H₂O; the proton's relay: none; the atom's end groups: Cl; the atom's bonds to the solid: 3; the kind of bond: one to the solid)", "what_changes": "the surface and its site, and where an atom has unlike bonds the one that breaks", "here": "Si(100)-(2×1), with one H on each dimer atom; site 1; (*Si)₂(*SiH)SiCl; bond to *SiH (a dimer bond)"}], "method": {"slab": "The slab was cut from the bulk crystal, with 7 atomic layers and an H-capped back. The lowest 2 layers and their H are held. For this record DFT relaxed all but the 32 held atoms of the slab's 80 (Si₅₆H₂₃Cl), in a periodic cell of 10.87 by 10.87 Å at 90° (1.18 nm²) that is 25 Å high. The cell's sides and the held atoms' places were set beforehand, with our DFT code, another plane-wave PAW code.", "dft": "Plane-wave PAW DFT in VASP 6.6.1, with a cutoff of 500 eV, a 2×2 mesh of k-points shifted from Γ by 0.5 and 0.5 of a step, Gaussian smearing of 0.01 eV and a dipole correction. Each gas is one molecule in a box, at the same cutoff. The PAW datasets are VASP's Cl_h, H_GW, O_GW_new and Si, whose projectors are applied in real space on slabs. Structures were converged on r²SCAN+rVV10's own forces, to 0.03 eV/Å unless a doubt says otherwise, by our optimiser, in which a learned potential only chooses the next point. A few later relaxations took BFGS steps instead. Each energy is then a single point from a fresh start, with its total moment held at a whole number. Where a closed shell on a slab had orbitals that polarise easily, or a narrow gap, a start with opposed moments was tried too, and a triplet if that won, if the gap was narrow or, in r²SCAN+rVV10, if one atom had filled and empty levels close together. A molecule with a small gap was tried at other total moments. Other methods began from r²SCAN+rVV10's moments, and on a slab kept an open shell's total. The lowest state is given, and that search can miss a lower one. The values in HSE06-D3(BJ), rev-vdW-DF2 and RPBE are such single points on r²SCAN+rVV10's structures, and not those methods' own minima or saddles. RPBE has no dispersion term, so can put a state that dispersion binds, as it does a large adsorbed molecule, far too high. Short launches in RPBE start each run, seed its spins, and print the charges of r²SCAN+rVV10's orbitals, which they then hold still. Their energies and forces, of which VASP can warn, aren't used. HSE06's exact exchange is on VASP's coarser grid (PRECFOCK = Fast), which by an estimate puts about 1% of such cases off by 0.02 to 0.05 eV, or over 10% of a small value.", "search": "Paths were searched with the potential PET-MAD (PET-MAD-S 1.6, learned from r²SCAN without spin), with D3(BJ) added. From 1 choice of reacting atoms it relaxed 108 poses with the bonds half made, tried to climb from 14 of them to saddles, and drove the bonds from 10 other starts, and found 24 paths, repeats included. One of the lowest paths was then tried in DFT. Each saddle has a negative curvature in DFT, and was followed down on both sides. A lower path, or another reaction altogether, may exist. Any barrier between the gas and the path's start wasn't searched for in DFT. Beside those counts, a second search from 35 new starts, with another learned potential, offered DFT no further path. The lowest product was also sought by a second search, from new starts. DFT also relaxed an adsorbed form that was built from a like step's. That gave the adsorbed complex.", "clusters": "A value “on a cluster” is the slab's in HSE06-D3(BJ), plus the named method's less HSE06-D3(BJ)'s on H15ClOSi9, which is cut from each structure around the reacting atoms, with H on its 12 cut bonds. A gas is its own cluster. Those runs are PySCF's, all-electron and scalar-relativistic (X2C), with density fitting and no counterpoise correction. The functionals are in x2c-TZVPPall with added diffuse functions, and the VV10 and rVV10 terms are evaluated on densities that were converged without them. Whatever the cluster leaves out, such as most of a molecule's binding by dispersion, stays the hybrid's. As a test of the cut, the change from r²SCAN+rVV10 to HSE06-D3(BJ) in the reaction energy differs by 0.03 eV between cluster and slab, or 3% of that value. In six steps of deposition, ωB97M-V's values on a cluster lay a mean 0.07 eV (6%) from its values on the whole slab in our DFT code, mostly binding more, and 0.19 eV (25%) for one adsorption.", "zero_point_terms": "They are harmonic, from the vibrations of 11 atoms at and around the reacting bonds, with all the others held. DFT's are from central differences of 0.03 Å, which soften the turning of an X–H, so that a free H₂'s or HF's reads up to about 200i cm⁻¹. "}, "known_errors": ["Where 17 saddles from the same search were set against experiments, mostly for small molecules on silicon and metals, r²SCAN+rVV10's energy from the gas was off by 0.38 eV on average (70% of their mean size), and too low in 16. Against seven measured activation energies of eliminations from silanes, halodisilanes and germanes in the gas, r²SCAN+rVV10 with zero-point terms was off by 0.18 eV on average (8%), and missed our mark on the changes between like reactions (0.28 eV off, or about 100% of their mean size). On those molecules ωB97M-V (7%) and CCSD(T) (5%) met our marks. The highest step of one atom's removal didn't predict the measured activation energies of eight whole etches of Si and SiO₂, and missed our mark. Three of those, all by halogens or their atoms, had a stage for which no path to a stable product was found, and the other five were off by 0.8 eV on average (about 80%). These checks, and any counts of repeated searches, are from calculations in our DFT code, another code. The quickest 26 of 28 steps that were searched afresh in both codes had the same sort of outcome, though in one a search found only a part of the path. Their r²SCAN+rVV10 barriers and other energies differed by a mean 0.018 eV (under 2%), and by at most 0.05 eV but for two reaction energies (0.13 and 0.28 eV), whose searches probably found different products. The other 2 weren't compared.", "In a random 44 steps with a whole barrier, a harder search from another seed moved that by a mean 0.04 eV (3%), and lowered no highest saddle by over 0.05 eV, but in two it found only a barrier 0.3 or 0.5 eV (5 or 48%) higher. Of eight with a partial or stray path, it lowered one by 1.05 eV (75% of those barriers' mean). Of 11 with no barrier, it gave a saddle in one. ", "Energies are electronic ones, extrapolated to no smearing, with no zero-point, thermal or entropy terms and no spin–orbit coupling. They hold for this slab and coverage, and the slab's size wasn't varied for this case."], "doubts": ["This is the flat monohydride, whereas a wafer that was last cleaned in HF is rougher and richer in H."], "reacting_bonds": {"mechanism_searched": "The reacting Si atom gains OH, and the Si atom from which it parts gains H.", "site_and_mechanism": "directly", "bonds_to_form": ["Si49–O81", "Si52–H82"], "bonds_to_break": ["O81–H82", "Si49–Si52"]}, "outcome": "One saddle was found on the path.", "values": [{"quantity": "barrier", "definition": "The energy of the saddle less that of the adsorbed complex. The path itself starts 0.05 eV above the latter, and no barrier between those two was calculated.", "eV": {"r²SCAN+rVV10": 1.39, "HSE06-D3(BJ)": 1.39, "rev-vdW-DF2": 1.33, "RPBE": 1.56, "ωB97M-V on a cluster": null}, "agreement": "The slab's 3 methods with dispersion span 0.06 eV, or 4% of r²SCAN+rVV10's value.", "zero_point_term_to_add_eV": {"r²SCAN+rVV10": -0.06}}, {"quantity": "saddle's energy from the gas", "definition": "The energy of the saddle less that of the reactants apart. It's negative where the saddle lies below the gas's level.", "eV": {"r²SCAN+rVV10": 1.08, "HSE06-D3(BJ)": 1.12, "rev-vdW-DF2": 1.05, "RPBE": 1.69, "ωB97M-V on a cluster": 1.15}, "agreement": "The slab's 3 methods with dispersion agree on the sign, and span 0.07 eV, or 6% of r²SCAN+rVV10's value. RPBE, without dispersion, has the same sign as r²SCAN+rVV10.", "zero_point_term_to_add_eV": {"r²SCAN+rVV10": 0.0}}, {"quantity": "reverse barrier", "definition": "The energy of the saddle less that of the path's end.", "eV": {"r²SCAN+rVV10": 1.98, "HSE06-D3(BJ)": 1.88, "rev-vdW-DF2": 1.82, "RPBE": 1.82, "ωB97M-V on a cluster": 2.14}, "agreement": "The slab's 3 methods with dispersion span 0.16 eV, or 8% of r²SCAN+rVV10's value.", "zero_point_term_to_add_eV": {"r²SCAN+rVV10": -0.02}}, {"quantity": "largest rise", "definition": "Each method's own largest rise from one state to a later one, between the reactants and the products, among the states that it calculated. In r²SCAN+rVV10 it's from the adsorbed complex to the saddle.", "eV": {"r²SCAN+rVV10": 1.39, "HSE06-D3(BJ)": 1.39, "rev-vdW-DF2": 1.33, "RPBE": 1.69, "ωB97M-V on a cluster": null}, "agreement": "The slab's 3 methods with dispersion span 0.06 eV, or 4% of r²SCAN+rVV10's value.", "zero_point_term_to_add_eV": {"r²SCAN+rVV10": -0.06}}, {"quantity": "adsorption energy", "definition": "The energy of the adsorbed complex less that of the reactants apart. It's negative where the gas binds, before it reacts. Only places near the reacting sites were searched.", "eV": {"r²SCAN+rVV10": -0.31, "HSE06-D3(BJ)": -0.27, "rev-vdW-DF2": -0.28, "RPBE": 0.13, "ωB97M-V on a cluster": null}, "agreement": "The slab's 3 methods with dispersion agree on the sign, and span 0.04 eV, or 13% of r²SCAN+rVV10's value. RPBE, without dispersion, has the opposite sign to r²SCAN+rVV10.", "zero_point_term_to_add_eV": {"r²SCAN+rVV10": 0.06}}, {"quantity": "reaction energy", "definition": "The energy of the path's end less that of the reactants apart. It's negative where the step releases energy. The product is the minimum in which this path ends, and may not be the lowest.", "eV": {"r²SCAN+rVV10": -0.89, "HSE06-D3(BJ)": -0.76, "rev-vdW-DF2": -0.77, "RPBE": -0.13, "ωB97M-V on a cluster": -0.98}, "agreement": "The slab's 3 methods with dispersion agree on the sign, and span 0.13 eV, or 15% of r²SCAN+rVV10's value. RPBE, without dispersion, has the same sign as r²SCAN+rVV10.", "zero_point_term_to_add_eV": {"r²SCAN+rVV10": 0.02}}], "rate_constants": {"about": "log₁₀ of rates in s⁻¹ over one saddle at one site, by harmonic transition-state theory. Each takes its method's energies, and r²SCAN+rVV10's quantum vibrations of the atoms that the zero-point terms cover, with those under 50 cm⁻¹ raised to that. The spread is that of the methods with dispersion. It isn't the whole error, since tunnelling, other paths, anharmonic motion and the other atoms' entropy are left out. None is given where a barrier is too low for the theory, or from a molecule that the method binds by under 3kT. They haven't been checked against measurements, and aren't rates of growth or etching.", "tables": [{"of": "From the gas over the saddle. It's for a free site and an ideal gas at 1 Torr, and holds while adsorbed molecules mostly desorb again. None is given where they would mostly fill the site.", "rates": [{"celsius": 25, "log10_per_second": {"r²SCAN+rVV10": -15.8, "HSE06-D3(BJ)": -16.4, "rev-vdW-DF2": -15.2, "RPBE": -26.0, "ωB97M-V on a cluster": -17.0}, "spread_in_decades": 1.8}, {"celsius": 250, "log10_per_second": {"r²SCAN+rVV10": -8.1, "HSE06-D3(BJ)": -8.4, "rev-vdW-DF2": -7.7, "RPBE": -13.9, "ωB97M-V on a cluster": -8.7}, "spread_in_decades": 1.0}, {"celsius": 600, "log10_per_second": {"r²SCAN+rVV10": -3.8, "HSE06-D3(BJ)": -4.0, "rev-vdW-DF2": -3.6, "RPBE": -7.3, "ωB97M-V on a cluster": -4.2}, "spread_in_decades": 0.6}]}, {"of": "From the adsorbed complex over the saddle. The molecule can desorb instead, so this doesn't rank gases by how readily they react.", "rates": [{"celsius": 25, "log10_per_second": {"r²SCAN+rVV10": -10.6, "HSE06-D3(BJ)": -10.6, "rev-vdW-DF2": -9.5, "RPBE": null}, "spread_in_decades": 1.1}, {"celsius": 250, "log10_per_second": {"r²SCAN+rVV10": -1.1, "HSE06-D3(BJ)": -1.1, "rev-vdW-DF2": -0.5, "RPBE": null}, "spread_in_decades": 0.6}, {"celsius": 600, "log10_per_second": {"r²SCAN+rVV10": 3.9, "HSE06-D3(BJ)": null, "rev-vdW-DF2": null, "RPBE": null}}]}, {"of": "Backwards from the path's end over the saddle.", "rates": [{"celsius": 25, "log10_per_second": {"r²SCAN+rVV10": -20.7, "HSE06-D3(BJ)": -19.1, "rev-vdW-DF2": -17.9, "RPBE": -18.0, "ωB97M-V on a cluster": -23.4}, "spread_in_decades": 5.5}, {"celsius": 250, "log10_per_second": {"r²SCAN+rVV10": -6.4, "HSE06-D3(BJ)": -5.4, "rev-vdW-DF2": -4.8, "RPBE": -4.8, "ωB97M-V on a cluster": -7.9}, "spread_in_decades": 3.1}, {"celsius": 600, "log10_per_second": {"r²SCAN+rVV10": 1.2, "HSE06-D3(BJ)": 1.8, "rev-vdW-DF2": 2.2, "RPBE": 2.2, "ωB97M-V on a cluster": 0.3}, "spread_in_decades": 1.9}]}]}, "notes": ["A separate search over sites and conformers found no product of this equation alone that lies more than 0.05 eV below this path's.", "ωB97M-V on a cluster gave no energy for the adsorbed complex. That calculation wasn't run."], "states": {"about": "All of these are r²SCAN+rVV10's, unless a key names another method. An atom's number is its place in the cell, and a bonded neighbour is any atom within about 1.3 times the sum of the covalent radii, which at a saddle can be a mere contact. Energies count from the surface before the step, with any arriving gas far away. An imaginary wavenumber is from DFT's curvature along a direction that the optimiser's model gave, so its size is roughly a lower limit. Stiff vibrations are the harmonic ones above 1300 cm⁻¹, of the atoms around the reacting bonds alone. A slab's gap and edges are those of the whole thin slab at its k-points, surface states and underside included, so they aren't the material's own. Those points omit Γ, so they can overstate even the slab's gap, and serve only to compare states. Where a molecule has no bound empty level, its LUMO is a state of its box. The dipole is the whole cell's, and is positive where its positive end is on top. Bader's charges are left out where their basins were doubtful, and on a slab with covalent bonds between like atoms, where their signs can mislead. Hirshfeld's are on another scale, and are usually several times smaller. ", "in_order": [{"state": "the surface before the step", "is": "a minimum", "lengths_Å": {"Si49–Si52": 2.41}, "stiff_vibrations_per_cm": [2163], "bonded_neighbours_Å": {"Si49": "Cl80 2.08, Si41 2.35, Si48 2.35, Si52 2.41", "Si52": "H75 1.49, Si44 2.35, Si43 2.35, Si49 2.41"}, "hirshfeld_charges_e": {"Si49": 0.1, "Si52": 0.07}, "gap_eV": {"r²SCAN+rVV10": 1.67, "HSE06-D3(BJ)": 2.1}, "band_edges_from_the_vacuum_eV": {"r²SCAN+rVV10": {"highest_filled": -5.46, "lowest_empty": -3.78}, "HSE06-D3(BJ)": {"highest_filled": -5.71, "lowest_empty": -3.61}}, "dipole_e_Å": -0.09}, {"state": "the arriving gas", "is": "a molecule of H₂O", "lengths_Å": {"O81–H82": 0.96}, "stiff_vibrations_per_cm": [1629, 3778, 3882], "bonded_neighbours_Å": {"O81": "H82 0.96, H83 0.96", "H82": "O81 0.96"}, "hirshfeld_charges_e": {"O81": -0.31, "H82": 0.15}, "homo_lumo_gap_eV": {"r²SCAN+rVV10": 7.19, "HSE06-D3(BJ)": 7.95}}, {"state": "the adsorbed complex", "is": "a minimum off the path, the lowest that was found with the gas whole, which may lie at another site", "energy_eV": -0.31, "lengths_Å": {"O81–H82": 0.96, "H83–Cl80": 2.27, "O81–Si45": 3.14}, "stiff_vibrations_per_cm": [1628, 2160, 3664, 3804], "bonded_neighbours_Å": {"Si45": "Si54 2.35, Si53 2.35, Si38 2.35, Si33 2.38", "Cl80": "Si49 2.11", "O81": "H82 0.96, H83 0.97", "H82": "O81 0.96", "H83": "O81 0.97"}, "hirshfeld_charges_e": {"Si45": 0.01, "Cl80": -0.09, "O81": -0.27, "H82": 0.14, "H83": 0.1}, "gap_eV": {"r²SCAN+rVV10": 1.67, "HSE06-D3(BJ)": 2.1}, "dipole_e_Å": 0.01}, {"state": "the path's start", "is": "a minimum", "energy_eV": -0.26, "lengths_Å": {"Si49–O81": 3.67, "Si52–H82": 3.25, "O81–H82": 0.96, "Si49–Si52": 2.41}}, {"state": "the saddle", "is": "a saddle", "energy_eV": 1.08, "lengths_Å": {"Si49–O81": 1.85, "Si52–H82": 2.09, "O81–H82": 1.04, "Si49–Si52": 3.12}, "angles_deg": {"H82–O81–Si49": 98, "Si52–Si49–O81": 69, "O81–H82–Si52": 144, "Si49–Si52–H82": 46}, "imaginary_wavenumber_per_cm": 305, "stiff_vibrations_per_cm": [2061, 2422, 3605], "bonded_neighbours_Å": {"Si49": "O81 1.85, Cl80 2.15, Si48 2.34, Si41 2.35", "Si52": "H75 1.51, Si44 2.32, Si43 2.33", "O81": "H83 0.97, H82 1.04, Si49 1.85", "H82": "O81 1.04"}, "hirshfeld_charges_e": {"Si49": 0.2, "Si52": -0.03, "O81": -0.15, "H82": 0.1}, "gap_eV": {"r²SCAN+rVV10": 1.69, "HSE06-D3(BJ)": 2.13}, "dipole_e_Å": 0.34}, {"state": "the path's end", "is": "a minimum", "energy_eV": -0.89, "lengths_Å": {"Si49–O81": 1.65, "Si52–H82": 1.48, "O81–H82": 2.48, "Si49–Si52": 4.12}, "stiff_vibrations_per_cm": [2146, 2208, 3797], "bonded_neighbours_Å": {"Si49": "O81 1.65, Cl80 2.08, Si48 2.33, Si41 2.34", "Si52": "H82 1.48, H75 1.49, Si43 2.35, Si44 2.35", "O81": "H83 0.96, Si49 1.65", "H82": "Si52 1.48"}, "hirshfeld_charges_e": {"Si49": 0.23, "Si52": 0.13, "O81": -0.27, "H82": -0.07}, "gap_eV": {"r²SCAN+rVV10": 1.72, "HSE06-D3(BJ)": 2.15}, "dipole_e_Å": 0.07}]}, "structures": {"about": "Positions in Å of the reacting groups and the atoms that hold them, with the vacuum along +z. The minima and saddles are r²SCAN+rVV10's. The slab is periodic in its plane, so two bonded atoms may be printed a cell apart.", "the path's start": "Si41 4.17 6.74 13.68; Si43 4.00 1.43 13.75; Si44 6.72 4.15 13.72; Si48 1.42 3.99 13.74; Si49 3.24 4.95 14.88; Si52 4.93 3.23 14.94; H75 5.32 2.92 16.35; Cl80 2.73 5.64 16.80; O81 2.70 2.45 17.51; H82 3.61 2.27 17.75; H83 2.61 3.41 17.61", "the saddle": "Si41 4.18 6.72 13.72; Si43 4.03 1.42 13.72; Si44 6.75 4.12 13.70; Si48 1.41 3.97 13.73; Si49 2.89 5.25 15.02; Si52 5.11 3.07 14.96; H75 5.80 2.36 16.11; Cl80 1.60 6.66 15.99; O81 3.32 4.69 16.73; H82 4.17 4.14 16.48; H83 3.41 5.39 17.40", "the path's end": "Si41 4.13 6.77 13.71; Si43 4.03 1.39 13.75; Si44 6.76 4.12 13.74; Si48 1.37 4.02 13.70; Si49 2.79 5.34 14.99; Si52 5.72 2.44 15.01; H75 6.78 1.39 15.00; Cl80 1.74 6.51 16.34; O81 3.67 4.28 15.90; H82 5.50 2.70 16.45; H83 4.20 4.63 16.62"}, "run_times": ["search for the step's paths with the learned potential PET-MAD and D3(BJ) (83 atoms): 1,871 s on 16 vCPUs (AMD EPYC).", "starts for a second search with the learned potential PET-MAD and D3(BJ) (83 atoms): 261 s on 8 vCPUs (AMD EPYC).", "searches for saddles and their ends with a learned potential, and not DFT (83 atoms): 56 s on one shared H100.", "search for the lowest product with the learned potential PET-MAD and D3(BJ) (83 atoms): 301 s on 16 vCPUs (AMD EPYC).", "first guesses at the step's saddles with the learned potential PET-MAD and D3(BJ) (83 atoms): 301 s on 16 vCPUs (AMD EPYC).", "relaxations with a learned potential, and not DFT (83 atoms): 47 s on one shared H100.", "checks of the proposed structures with the learned potential PET-MAD and D3(BJ) (83 atoms): 14 s on 8 vCPUs (Intel Xeon).", "single points of a molecule or a capped cluster in HSE06-D3(BJ), ωB97M-V, r²SCAN+rVV10, in a triple-zeta basis, in PySCF, 3 runs (23 to 26 atoms): 178 to 218 s each on 16 vCPUs (AMD EPYC).", "single points of a molecule or a capped cluster in HSE06-D3(BJ), ωB97M-V, r²SCAN+rVV10, in a triple-zeta basis, in PySCF (3 atoms): 12 s on 8 vCPUs (AMD EPYC)."]}